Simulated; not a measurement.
{"formula": "GaAl7O12", "space_group": "R-3", "property": "point defect", "of": {"defect": "Si on Ga's site"}, "method": {"name": "r²SCAN supercell at one k-point, searched from several starting structures in PBEsol, corrected for its size, and set against HSE06's band edges, with the energies of the states that are stable or nearly so from a larger supercell of 160 atoms", "program": "VASP 6.6.1, with our DFT code for the band edges and the permittivity, and pydefect 0.10.1 for the correction", "known_error": "Twenty donors' levels were 0.15 eV from measured ones on average, but the seven deeper than 0.1 eV were 0.4 off and the worst 1.4; formation energies were 0.5 eV off for Schottky and Frenkel pairs, nearly all in halides, and a like calculation of neutral oxygen vacancies was 0.8 eV off; those tests had no larger supercell."}, "notes": ["Charges from +1 to −1 were calculated, in a supercell of 80 atoms whose images lie 9.6 Å apart. There, at one mean-value k-point, away from Γ, VASP relaxed twelve defect structures with PBEsol, and then, with r²SCAN, the best at each charge that the defect held. A relaxation stops, often at its first step in the second functional, once it is predicted to gain under 4 meV more in the first or 8 meV in the second, and that gain is counted. One that runs out of steps may have up to 50 meV left. The size correction (after Kumagai and Oba) uses a static permittivity of 9.6 to 12.0 by axis.", "The remaining notes are on the crystal's structure and ground state.", "The gap in r²SCAN is typically 20 to 30% too narrow, by our tests."], "caution": "Some of these results are doubtful; see the notes after them.", "structure": {"cell": {"a": 9.575, "c": 13.056}, "sites": [["Ga", "6c", 0, 0, 0.1435], ["Al", "6c", 0, 0, 0.3511], ["Al", "18f", 0.0017, 0.5011, 0.1475], ["Al", "18f", 0.0024, 0.5004, 0.3514], ["O", "18f", 0.0005, 0.347, 0.7513], ["O", "18f", 0.0025, 0.1565, 0.2523], ["O", "18f", 0.0138, 0.179, 0.5833], ["O", "18f", 0.0139, 0.8276, 0.0815]], "relaxed_in": "r²SCAN", "starting_structure": "an ordered model of a disordered alloy, made by putting other elements into a structure from the Materials Project or the Crystallography Open Database and relaxing it with the learned potential PET-OMat"}, "values": {"host_band_gap_eV": 7.4, "stable_charges": null, "transition_levels": [{"charges": "+1/0", "above_valence_band_eV": null, "below_conduction_band_eV": null}, {"charges": "0/-1", "above_valence_band_eV": null, "below_conduction_band_eV": null}], "formation_energy_with_fermi_level_at_valence_band_top_eV": {"+1": -2.9, "0": null, "-1": 10.3}, "formation_energy_with_fermi_level_in_mid_gap_eV": 0.81, "growth_for_these_energies": {"favours_the_defect": "most", "chemical_potentials_from_elements_at_0_K_eV": {"Si": -2.4, "Ga": -0.18}, "in_equilibrium_with": ["the phases into which the crystal would decompose, in its place", "solid Al₂O₃ from the Materials Project", "solid GaO from our own calculations", "solid Al₂SiO₅ from the Materials Project"]}, "unpaired_electrons": {"+1": 0, "0": 1, "-1": 0}}, "ground_state": {"method": "r²SCAN", "program": "our DFT code", "energy_above_hull_meV_per_atom": 8, "magnetic_order": "none"}, "notes_on_the_results": {"notes": ["Aligned by the mean electrostatic potential, HSE06's valence-band top lies 0.88 eV below r²SCAN's, and its conduction-band bottom 0.15 eV above r²SCAN's, whose gap is 6.37 eV with the supercell's settings. Unless it is said below, a deep level stays put while those edges move, so its depth changes by that edge's shift.", "With r²SCAN, VASP also relaxed the states that are stable or nearly so in a larger supercell, of 160 atoms whose images lie 11.9 Å apart, and corrected them likewise. That changed their energies by −0.03 eV at +1, −0.04 eV at 0 with the electron trapped and −0.09 eV at −1. The results include those changes, while the structures, the relaxation that follows a capture and any other state's energy are the first cell's. Counting from the valence-band top, the first cell alone gave (+1/0) at 6.51 eV; (0/−1) unsettled at 6.75 eV. Not all of that is settled.", "The charges' crossing (+1/−1) lies 6.60 eV above the valence-band top.", "At a charge of +1, it has 6 O at 1.77 to 1.89 Å, where Ga had 6 O at 1.90 to 2.06 Å. At a charge of −1, it has 3 O at 1.69 Å, where Ga had 6 O at 1.90 to 2.06 Å (of which 3 O are now 3.19 Å away), and lies 1.3 Å off the site. At a charge of 0 the defect has the localised electron. 50% of its orbital is on one Ga, with 31% in all on three O nearby. The Ga's 6 bonds to O, of 1.91 to 2.06 Å, lengthen by between 0.10 and 0.21 Å. The Ga moves 0.20 Å relative to those neighbours.", "These energies put the crystal 8 meV per atom above its competing phases of other formulas, which is within the functional's error, so it is taken as level with them, which narrows the chemical potentials' range or fixes them.", "The following capture's numbers are only for information, and aren't settled, since the energy of one of its two charges isn't. At a charge of 0 the defect can capture a hole from the valence-band top, which frees 6.50 eV. The atoms then move, by 2.2 amu^½ Å in mass-weighted distance, and give 1.84 eV to phonons, so the emission peaks at 4.66 eV. Of that relaxation, 0.41 eV is the correction for the cell's size, mostly for the ions' polarisation beyond it. The motion and its forces are only those within the cell. By the forces that set off that motion, the phonons' mean energy is 75 meV, and so the Huang–Rhys factor is 24. That makes the band 0.88 eV wide at half its height in the cold, and 0.93 eV at 300 K. The two states' parabolas cross 3.0 eV up, which is the classical barrier to capture without light. Any error in HSE06's gap passes into these energies.", "At a charge of 0 the electron is loosely trapped. In our tests such ones came out up to 1.1 eV deeper than in HSE06, so that charge's energy and levels aren't settled.", "These numbers aren't settled, and are only for information. The charges that came out stable are +1, 0 and −1. With the Fermi level at the valence-band top, the formation energy came out at 3.60 eV at a charge of 0. A localised carrier's energy is from an orbital of the distorted cell without it, and moves with its band edge from r²SCAN to HSE06. Counted from the valence-band top, the runs put the level (+1/0) at 6.50 eV and the level (0/−1) at 6.70 eV.", "O₂ is taken as no richer than at 1000 K and 1 bar, and all else is at 0 K. With the Fermi level less than 2.90 eV above the valence-band top its energy is below zero, so it would form until it had pushed the Fermi level back.", "Only the nearest neighbours are listed, so longer bonds may be left out. HSE06 often makes so wide a gap too narrow, by a few tenths of an eV or, in the widest, by over 2 eV, so levels may lie further from one edge or both than is given, and one just inside the true gap may be missed. The edges' error also passes into the formation energies of charged states, and of those with a shallow or localised carrier."]}, "run_times": {"this_property": ["Our DFT code, r²SCAN single point (40 atoms, 32 k-points): 21 s on 4 vCPUs (AMD EPYC 7R32).", "Our DFT code, HSE06 single point with band energies (40 atoms, 3×3×3 k-mesh, bands at 4 k-points): 71 s on 16 vCPUs (AMD EPYC 9R45).", "Our DFT code, r²SCAN single point with band energies (40 atoms, 54 k-points, bands at 4 k-points): 31 s on 4 vCPUs (AMD EPYC 7R43).", "Our DFT code, r²SCAN DFPT Γ-point phonons, permittivity and Born charges with their ground state (40 atoms, 32 k-points, further k-points of its own for the field's response): 69 s on 16 vCPUs (AMD EPYC).", "pydefect, finite-size charge corrections, 18 runs: 2 to 3 s each on 4 vCPUs, summing to 39 s.", "Its runs, timed or not, include those on the perfect crystal, and any on an element, but not those behind its hull of competing phases."]}}